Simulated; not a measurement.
{"formula": "Pt4AlSi3", "space_group": "Pm", "property": "surface energy and work function", "of": {"face": "(0 0 1)", "terminations": ["Al, with Pt at 0.63 Å beneath it as cut", "Si, with Pt at 0.77 Å beneath it as cut"]}, "method": {"name": "r²SCAN on a slab", "program": "dft", "known_error": "In our r²SCAN tests, work functions were 0.2 eV too low on average and up to 0.7 (37 faces of 16 crystals), and five elements' mean surface energies within 21% of measurement; compounds' are untested."}, "notes": ["The surface stress is rough: in our test on one face of a metal, it went from 0.8 to 1.9 N/m with the mesh and the thickness.", "The slab's two sides differ, so its energy and stress are their means, and any pair of numbers is in the order of the terminations.", "The slab is bare and stoichiometric. A learned potential (PET-OMat) chose its cut and starting positions, from which r²SCAN relaxed it, with its middle held. A reconstruction may have been missed, and no other thickness was tried.", "The values leave out spin–orbit coupling."], "values": {"mean_surface_energy_J_per_m2": 1.77, "work_function_eV": [4.03, 4.79], "mean_tensile_surface_stress_averaged_over_directions_N_per_m": 0.4, "outer_atoms_move_out_from_slab_middle_A": [{"Al": -0.15}, {"Si": -0.07}]}, "structure": {"cell": {"a": 5.579, "b": 3.603, "c": 6.026, "beta": 90.29}, "sites": [["Pt", "1a", 0, 0, 0], ["Pt", "1a", 0.4956, 0, 0.9005], ["Pt", "1b", -0.0022, 0.5, 0.3807], ["Pt", "1b", 0.4891, 0.5, 0.5045], ["Al", "1a", 0.8147, 0, 0.61], ["Si", "1a", 0.316, 0, 0.281], ["Si", "1b", 0.1676, 0.5, 0.7726], ["Si", "1b", 0.6761, 0.5, 0.1161]], "relaxed_in": "r²SCAN", "starting_structure": "a guess, made by putting other elements into another crystal's structure, and relaxing or resizing it with learned potentials", "slab": {"atoms": 24, "thickness_A": 18.1, "surface_cell": {"a": 3.6, "b": 5.58, "gamma": 90.0}}}, "ground_state": {"method": "r²SCAN", "program": "dft", "energy_above_hull_meV_per_atom": 0, "magnetic_order": "none"}, "notes_on_the_results": {"notes": ["The cut breaks 10.0 Al–Si (2.84 Å), 10.0 Pt–Al (2.50 to 2.56 Å), 10.0 Pt–Pt (2.99 Å) and 10.0 Pt–Si (2.42 to 2.54 Å) bonds per nm², for the two new faces together.", "Another cut of this face gives 1.66 J/m², as the mean of its two sides."]}, "run_times": {"this_property": ["The learned potential PET-OMat, first guess at the structure, which DFT may not use (8 atoms): 7 s on 4 vCPUs (AMD EPYC).", "The learned potential PET-OMat, screening and relaxations of candidate slabs, 3 runs (at most 112 atoms): from 55 s (1 face) to 4.1 min (15 faces) on 16 vCPUs (AMD EPYC), summing to 6.6 min.", "r²SCAN relaxation in a fixed cell, 5 runs (cell with vacuum): from 43 s (24 atoms, 60 k-points, 6 steps) to 3.0 min (48 atoms, 35 k-points, 7 steps) on 16 vCPUs (Intel Xeon), summing to 7.2 min.", "r²SCAN single point, 10 runs: from 21 s (8 atoms, 1,620 k-points) to 2.9 min (48 atoms, 80 k-points, cell with vacuum) on 16 vCPUs (Intel Xeon), summing to 14 min.", "Together these used 7.5 vCPU-hours.", "These runs were for 5 cuts of its faces together."]}}